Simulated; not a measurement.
{"formula": "Mo3Ga", "space_group": "Pm-3n", "property": "relaxed structure and ground state", "method": {"name": "optB86b-vdW", "program": "VASP 6.6.1", "in_general": "The crystal is relaxed with density functional theory in VASP, a plane-wave PAW code, using optB86b-vdW, a nonlocal van der Waals functional, with spin. DFT starts from a learned potential's guess (PET-MAD or PET-OMat) where that lies near the starting structure, and from the starting structure too where the guess goes far. A few collinear magnetic orders are tried wherever a moment survives, and the relaxation keeps the starting symmetry unless such an order lowers it. All this is at 0 K, for perfectly ordered crystals, without zero-point energy, spin–orbit coupling or a Hubbard U. VASP gives the energies, forces and stresses, and our own optimiser moves the atoms and the cell, with the stress corrected for the finite cutoff."}, "values": {"volume_Å3_per_atom": 15.07, "density_g_per_cm3": 9.85, "formation_energy_eV_per_atom": -0.161, "band_gap_eV": 0.0, "magnetic_order": "none"}, "structure": {"cell": {"a": 4.94}, "sites": [["Mo", "6c", 0.25, 0, 0.5], ["Ga", "2a", 0, 0, 0]], "relaxed_in": "optB86b-vdW", "starting_structure": "a measured one from the Crystallography Open Database", "before_relaxation": {"space_group": "Pm-3n", "cell": {"a": 4.945}, "sites": [["Mo", "6c", 0.25, 0, 0.5], ["Ga", "2a", 0, 0, 0]]}}, "measured": ["Measured at 300 K: a = 4.945 Å (Routledge et al., Chemistry of Materials, 2021; COD 4003990). The relaxed volume is 0.3% smaller."], "notes_on_the_results": {"notes": ["Relaxed Mo₃Ga: space group Pm-3n, 8 atoms in the primitive cell, 15.07 Å³ per atom, 9.85 g/cm³", "Neighbours: Mo has 10 Mo (2 at 2.47 and 8 at 3.03 Å) and 4 Ga at 2.76 Å. Ga has 12 Mo at 2.76 Å [icosahedron].", "Formation energy: −0.161 eV per atom, from bcc Mo (space group Im-3m) and α-Ga (space group Cmce).", "Magnetism: no moments. No lower state came from starting with parallel spins.", "Band gap (optB86b-vdW): none, so it is a metal. The density of states at the Fermi level, averaged over about 0.1 eV, is 0.46 per eV per atom."]}, "run_times": {"this_calculation": ["VASP, optB86b-vdW single point, 4 runs (8 atoms): from 33 s (54 k-points, spin-polarised, light settings) to 66 s (500 k-points) on 16 vCPUs (AMD EPYC), summing to 3.8 min.", "The learned potential PET-OMat, finite-difference Hessian to precondition DFT's relaxation (8 atoms): 8 s on 4 vCPUs (AMD EPYC).", "VASP, optB86b-vdW relaxation (8 atoms, 256 k-points, 3 steps): 96 s on 16 vCPUs (AMD EPYC).", "VASP, optB86b-vdW single point with band energies (8 atoms, 500 k-points, bands at 44 k-points): 80 s on 16 vCPUs (AMD EPYC).", "Together these used 1.8 vCPU-hours."]}}